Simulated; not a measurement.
{"formula": "Sc2TiS4", "space_group": "C2/m", "property": "Bader charges", "method": {"name": "r²SCAN, with Bader's analysis of the density", "program": "our DFT code", "known_error": "In our tests on over 100 crystals, our DFT code's and VASP's mean charges of an element differed by 0.01 e in the median, and by about 0.3 e at most, in perchlorates, where our DFT code's match a calculation with all the electrons."}, "notes": ["Sites are numbered by element in the order of the structure's list, and are given only where an element's atoms differ by 0.05 e or more.", "A Bader charge is not an oxidation state: in a salt it's usually smaller, and in an alloy it also counts how the atoms share the space.", "Our own script averages the atoms' charges, and gives any maximum of the density on a bond between two like atoms of a non-metal or metalloid to those atoms.", "The remaining notes are on the crystal's structure and ground state.", "r²SCAN can choose the wrong magnetic order, or give one to a crystal that really has none."], "caution": "The crystal's structure or ground state is in some doubt; see the notes after the results.", "structure": {"cell": {"a": 13.481, "b": 3.652, "c": 6.449, "beta": 119.24}, "sites": [["Sc", "4i", 0.2645, 0, 0.2524], ["Ti", "2a", 0, 0, 0], ["S", "4i", 0.1206, 0, 0.8025], ["S", "4i", 0.3691, 0, 0.7181]], "relaxed_in": "r²SCAN", "starting_structure": "a calculated one from the Alexandria database"}, "values": {"mean_charges_e": {"Sc": 1.82, "Ti": 1.55, "S": -1.3}, "charges_of_unlike_sites_e": {"S1": -1.26, "S2": -1.34}, "mean_basin_volumes_Å3": {"Sc": 10.1, "Ti": 10.8, "S": 26.9}}, "ground_state": {"method": "r²SCAN", "program": "our DFT code", "energy_above_hull_meV_per_atom": 56, "magnetic_order": "antiferromagnetic"}, "notes_on_the_results": {"notes": ["The remaining notes are on the crystal's structure and ground state.", "Without a U, the gap in r²SCAN of a compound with moments on an open d shell can be several times too narrow."]}, "run_times": {"this_property": ["Our DFT code, r²SCAN single point with Bader charges (14 atoms, 180 k-points, spin-polarised): 20 s on 16 vCPUs (AMD EPYC)."]}}